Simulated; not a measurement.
{"step": "Ti(N(CH3)2)3(Cp)* → Ti(N(CH3)2)2(Cp)* + N(CH3)2*", "covered_by": "Ti*, 32 in the cell, or 17.6 a nm²", "abbreviations": {"Cp": "cyclopentadienyl, C5H5"}, "face": "C54-TiSi₂(111)", "about": "Part of a network of reactions for the thermal atomic layer deposition of TiSi2 on itself. The slab was cut from the crystal at rev-vdW-DF2's lattice (a = 4.805, b = 8.267, c = 8.541 Å), and is 6.9 Å thick, with its lowest 42% of atoms held and Si outermost. In rev-vdW-DF2 it had the lowest surface energy of 26 endings of 9 low-index faces that aren't polar, each in its smallest cell, at chemical potentials midway between those of the film's equilibria with its two neighbouring solids. In rev-vdW-DF2's tests of this slab with Cl, CO and an adatom, a finer k-mesh than the energies' moved an energy of adsorption by up to 0.01 eV (1.1%), a wider cell (where the site was the same) by 0.006 eV (0.5%), and more held layers by 0.04 eV (3.5%), where the percentages are of those energies' mean size. The film is taken to be this form of the crystal, though it may grow in another, or be amorphous.", "method": "Plane-wave PAW DFT in our DFT code. rev-vdW-DF2 made the structures and vibrations, from starts that learned potentials proposed, and r²SCAN+rVV10, optB88-vdW and RPBE are single points on those structures. optB88-vdW is close kin to rev-vdW-DF2, so their agreement shows little. RPBE has no dispersion, so it binds large fragments too weakly, to the slab and to each other. A star marks what is adsorbed. Energies are electronic, with no zero-point energy unless they say so. PET-MAD ran with D3 dispersion. The slab is Ti32Si64, with its lowest 40 atoms held, in a cell of 1.82 nm² by 27.5 Å, with a dipole correction. Its k-mesh is 2×2 shifted for structures and 2×2 shifted for energies, which are extrapolated from a Gaussian smearing of 0.2 eV. Each energy had a search for lower electronic states. rev-vdW-DF2's also tested for a magnet, and the other methods have spin only where it found one. In a bond or a structure the slab's atoms are marked (s) and the layer's (l), and z is from the slab's highest atom under the layer alone. Atoms count as bonded within 1.22 times the sum of their covalent radii plus 0.1 Å, and hollows of different stacking aren't told apart. Wavenumbers are with the slab held still, so by the reduced mass the stretch of a bond to one of its atoms is too low, by up to about half where that atom is much the lighter. The layer is held still too, so the stretch of a heavy atom's bond to one of its light atoms can be several times too low. The layer serves as the surface. Its atoms stay near their places in the lowest arrangement found in which all touch the slab, and none of the slab's moves by over about 1.8 Å. Each energy is taken against that layer alone. Whatever the equation names is added to the whole layer. Whether such a layer would form, or last at a process's temperature, isn't tested here. Each reactant and product is at its lowest found, in a cell of its own with the whole layer.", "the_layer_alone_in_rev-vdW-DF2": {"copies_by_their_bonds": {"Ti to 3 Si and 1 Ti": 8, "Ti to 1 Si": 8, "Ti to 2 Si": 8, "Ti to 4 Si and 2 Ti": 8}, "contacts_of_bonding_length_between_copies": {"Ti–Ti": 104}, "it_rebuilds_the_face": "It moves atoms of the slab by up to about 0.9 Å."}, "search": "The learned potential PET-MAD began 18 scans and 40 guesses with the bonds half made, and refined the lowest. DFT tried 1 of its lowest paths, and a lower one may exist. Moves between sites are taken to be faster than the step.", "known_errors": ["Against 15 barriers of small molecules on Ru, Rh, Ir and NiAl, derived from measurements (three are those of functionals that match molecular beams, one of them RPBE), the mean absolute error was 0.41 eV (46% of the mean size) in rev-vdW-DF2, 0.50 (55%) in r²SCAN+rVV10, 0.35 (39%) in optB88-vdW and 0.16 (18%) in RPBE. On average rev-vdW-DF2 put the 7 from the gas 0.56 eV (77%) too low, the 5 splittings on the surface 0.29 eV (31%) too low and the 3 recombinations 0.28 eV (22%) too high. In rev-vdW-DF2, 29 differences between them of over 0.2 eV (0.87 on average) were 58% off, and 86% had the right sign. So rev-vdW-DF2 missed our pass mark (0.2 eV and 25%, with differences under 50% off and 85% right in sign). RPBE met it. Trends between faces are barely tested. No measured case had a halogen, a precursor or a large ligand, or was on Mo or a silicide.", "In all 26 whole reactions that were checked against tabulated enthalpies (of metal halides, carbonyls and RuO₄), all four methods put the way from the gaseous precursor to the film too far uphill, by a mean 1.6 to 1.9 eV a molecule (47% to 57% of the mean size). Their spread doesn't show this error, and how it's shared among the steps is unknown.", "That check is of clean faces. Among spectators only two values were checked, water's binding among O on Ru and CO's barrier to burning among O on Rh (with 0.44 of a layer, against the measured 0.5), and the mean absolute error was 0.18 eV (20% of the mean size) in rev-vdW-DF2, 0.33 (37%) in r²SCAN+rVV10, 0.18 (21%) in optB88-vdW and 0.27 (30%) in RPBE. These are too few for a pass.", "A lower arrangement may exist. A fragment that is no step's reactant has seldom had such a start.", "Of 161 random states and tops on covered faces, a search twice as long from another seed found one lower by over 0.1 eV for 29 (18%), by 1.12 eV at most, and only a higher one for 25. It found one for 1 of the 2 that had none.", "In 14 random cases with no spin in the narrower cells, VASP's r²SCAN+rVV10 gave the saddles' heights over their two ends within 0.008 eV of this program's on average (1.0% of their mean size), and 0.04 eV at worst."], "outcome": "The top is a saddle that was converged on DFT's forces, with a negative curvature along its mode. DFT relaxations from its two sides gave the structures before and after it. Those could stop at 0.05 eV/Å, so either may be a shelf and no true minimum.", "top_above_the_reactants_eV": {"covered": {"rev-vdW-DF2": 0.57, "r²SCAN+rVV10": 0.64, "optB88-vdW": 0.57, "RPBE": 0.71, "range": "0.14 eV, 22% of their mean size (0.07 eV without RPBE)"}, "clean": {"rev-vdW-DF2": 0.73, "r²SCAN+rVV10": 0.8, "optB88-vdW": 0.76, "RPBE": 0.64}}, "top_above_the_free_molecule_eV": {"covered": {"rev-vdW-DF2": -3.04, "r²SCAN+rVV10": -3.14, "optB88-vdW": -3.0, "RPBE": -0.24, "range": "2.90 eV, 123% of their mean size (0.14 eV without RPBE)", "signs": "agree"}, "clean": {"rev-vdW-DF2": -0.51, "r²SCAN+rVV10": -0.55, "optB88-vdW": -0.62, "RPBE": 1.12}}, "rise_of_the_top_from_the_clean_face_eV": {"rev-vdW-DF2": -2.53, "r²SCAN+rVV10": -2.58, "optB88-vdW": -2.38, "RPBE": -1.36, "range": "1.22 eV, 55% of their mean size (0.20 eV without RPBE)", "signs": "agree"}, "rates": {"about": "By transition-state theory, at kT/h over the highest in free energy of the top and the two sides, with no tunnelling, diffusion or count of equivalent paths. Where two fragments meet, a constant is per site, and is to be multiplied by both coverages. The adsorbate's atoms vibrate harmonically on a rigid slab, with imaginary modes and those under 50 cm⁻¹ raised to that, which understates the entropy of what is loosely bound. They leave out the layer's own vibrations and the entropy of its arrangements. The products apart have no energy here, so no rise to them is counted.", "°C": [200, 300, 400], "forward": {"rev-vdW-DF2_zero_point_change_to_the_top_eV": -0.05, "rev-vdW-DF2_prefactor_over_the_top_at_300_°C_per_s": "2.2e+12", "log10_rate_constant_per_s": {"rev-vdW-DF2": [6.7, 7.7, 8.4], "r²SCAN+rVV10": [6.1, 7.1, 7.9], "optB88-vdW": [6.7, 7.7, 8.4], "RPBE": [5.3, 6.5, 7.4], "range": [1.4, 1.2, 1.0], "range_without_RPBE": [0.6, 0.6, 0.5]}}, "from_the_gas": {"about": "Of an ideal gas that is trapped at every collision, and then either leaves or takes this step, on 15 sites a nm².", "collisions_per_site_and_s_at_10_Pa": [5200.0, 4700.0, 4300.0], "log10_chance_per_collision": {"rev-vdW-DF2": [0.0, 0.0, 0.0], "r²SCAN+rVV10": [0.0, 0.0, 0.0], "optB88-vdW": [0.0, 0.0, 0.0], "RPBE": [-3.2, -4.0, -4.6], "range": [3.2, 4.0, 4.6], "range_without_RPBE": [0.0, 0.0, 0.0]}}}, "in_rev-vdW-DF2": {"apart": {"Ti(N(CH3)2)3(Cp)*": "Ti to 2 Ti; N to 1 Ti (×2); C to 1 Ti (×3); H to 1 Ti (×3); C to 3 Ti (×2); C to 2 Ti"}, "along_the_path": {"before": {"eV_against_the_top_on_the_structures_mesh": -0.48, "parting_Ti1–N6_Å": 2.13, "bonded": "Ti to 3 Ti; N to 1 Ti (×2); C to 1 Ti (×2); H to 1 Ti (×4); C to 3 Ti (×2); C to 2 Ti (×2)"}, "top": {"eV_against_the_top_on_the_structures_mesh": 0.0, "parting_Ti1–N6_Å": 2.85, "bonded": "Ti to 4 Ti; N to 1 Ti (×2); C to 1 Ti (×2); C to 3 Ti (×2); H to 1 Ti (×3); C to 2 Ti (×2)"}, "after": {"eV_against_the_top_on_the_structures_mesh": -0.42, "parting_Ti1–N6_Å": 4.5, "bonded": "Ti to 4 Ti; N to 2 Ti; C to 1 Ti (×2); N to 1 Ti; C to 3 Ti (×2); H to 1 Ti (×3); C to 2 Ti (×2)"}}, "at_the_top": {"bonds_to_the_slab_Å": {"Ti1–Ti(l)": [2.99, 3.03, 3.07, 3.4], "N6–Ti(l)": [1.99], "C11–Ti(l)": [2.58], "N15–Ti(l)": [2.08], "C29–Ti(l)": [2.28, 2.33, 2.46], "H30–Ti(l)": [2.04], "C31–Ti(l)": [2.27, 2.33, 2.37], "H32–Ti(l)": [1.9], "C33–Ti(l)": [2.52, 2.53], "H34–Ti(l)": [1.99], "C35–Ti(l)": [2.13], "C37–Ti(l)": [2.27, 2.36]}, "own_bonds_Å": {"C2–N6": 1.47, "N6–C7": 1.45, "Ti1–N15": 2.14, "C11–N15": 1.47, "N15–C16": 1.47, "Ti1–C20": 2.64, "Ti1–N24": 1.92, "C20–N24": 1.45, "N24–C25": 1.44, "C29–H30": 1.15, "C29–C31": 1.56, "C31–H32": 1.17, "Ti1–C33": 2.21, "C31–C33": 1.53, "C33–H34": 1.19, "C33–C35": 1.48, "C29–C37": 1.51, "C35–C37": 1.47}, "bader_charge_e": "not given, as its basins were doubtful", "work_function_eV": {"the_layer_alone": 3.52, "with_it": 3.08}, "moment_of_the_cell_μB": {"the_layer_alone": 6.02, "with_it": 3.14}, "wavenumbers_cm-1": "69i 43 65 85 90 99 107 119 128 131 149 153 173 189 213 217 224 232 241 246 257 263 271 279 286 294 301 317 330 347 372 384 407 479 494 495 510 514 540 668 680 768 798 827 868 872 903 907 929 967 981 1030 1032 1043 1044 1046 1048 1054 1075 1090 1099 1102 1105 1115 1164 1165 1187 1207 1219 1235 1261 1335 1338 1370 1381 1383 1384 1390 1394 1405 1411 1413 1415 1420 1430 1435 1440 1443 1448 1458 1464 2019 2209 2359 2617 2725 2753 2817 2843 2851 2862 2865 2869 2882 2893 2907 2908 2912 2934 2952 2952 2990 2996 3060", "structure_Å": "Ti1 0.00 0.00 4.38; C2 -3.36 -0.76 5.32; H3 -3.03 -0.28 6.26; H4 -3.03 -1.81 5.33; H5 -4.47 -0.78 5.31; N6 -2.84 -0.05 4.15; C7 -3.41 1.27 4.09; H8 -2.88 1.90 3.34; H9 -3.36 1.81 5.06; H10 -4.52 1.22 3.85; C11 1.97 2.25 5.02; H12 3.00 2.66 5.04; H13 1.34 2.95 4.41; H14 1.54 2.29 6.04; N15 1.94 0.90 4.44; C16 3.04 0.10 4.99; H17 3.15 -0.85 4.44; H18 4.00 0.65 4.89; H19 2.89 -0.13 6.06; C20 -0.08 -0.17 7.01; H21 0.39 -1.04 6.50; H22 0.68 0.27 7.69; H23 -0.90 -0.58 7.64; N24 -0.56 0.79 6.03; C25 -1.14 1.98 6.60; H26 -1.37 2.71 5.80; H27 -2.07 1.77 7.17; H28 -0.44 2.47 7.31; C29 -0.42 -4.13 3.36; H30 -1.26 -4.47 4.06; C31 -0.48 -2.57 3.28; H32 -1.40 -2.39 3.96; C33 0.77 -2.03 3.98; H34 1.44 -1.30 3.32; C35 1.55 -3.20 4.46; H36 2.24 -3.17 5.31; C37 0.94 -4.44 3.95; H38 1.08 -5.37 4.52; Ti(l) -0.70 1.14 1.26; Ti(l) -2.23 -1.25 2.68; Ti(l) 1.73 1.66 2.52; Ti(l) 0.38 -1.15 1.65; Ti(l) 0.85 -5.72 1.97; Ti(l) -0.38 -3.60 1.15; Ti(l) -2.40 -4.91 2.43; Ti(l) 2.30 -3.37 2.48"}}, "notes": ["Ti(N(CH3)2)3(Cp)* is bound differently on the clean face (N to 1 Si), so the two faces' values are of unlike states.", "Ti(N(CH3)2)3(Cp)* is taken as it lands from the gas, with no full bond from its Ti to the slab. A form with one may be much lower, and may be the one in which it lands on another face.", "The two faces' tops are bound in unlike ways, so their difference includes a change of path."], "doubts": ["Some of these results are doubtful; see the notes after them."], "notes_on_the_results": {"doubts": ["Ti(N(CH3)2)3(Cp)* had the program's warning on its electronic state: changed order.", "In rev-vdW-DF2 1 of 4 starts of Ti(N(CH3)2)3(Cp)* didn't stay as they were. The lowest of those became Ti(cyclo[CCHCHCHCH])(N(CH3)2)3* + H*, 1.24 eV below the given state, which may be short-lived.", "The top moves an atom of the slab or the layer by 1.37 Å, so it doesn't simply lie on the face as that was cut.", "The layer alone has a moment in r²SCAN+rVV10 that differs from rev-vdW-DF2's by over 2 μB, so that energy may include the slab's own magnetism."]}, "run_times": ["a search for a fragment's layers with the learned potential PET-MAD (139 atoms): 6,732 s on 16 vCPUs (AMD EPYC).", "anneals by molecular dynamics, and relaxations with a learned potential, and not DFT (128 atoms): 128 s on one shared H100.", "relaxations with a learned potential, and not DFT (128 atoms): 1 s on one shared H100.", "rev-vdW-DF2 relaxation of a slab in our DFT code, 5 runs (128 atoms): 596 to 873 s each on 16 vCPUs (AMD EPYC).", "rev-vdW-DF2 single point on a slab in our DFT code, with a search for lower electronic states, 4 runs (128 to 166 atoms): 262 to 1,256 s each on 16 vCPUs (AMD EPYC).", "a search for a fragment's poses with the learned potential PET-MAD (166 atoms): 3,162 s on 16 vCPUs (Intel Xeon).", "a search for a step's saddles with the learned potential PET-MAD (166 atoms): 3,964 s on 16 vCPUs (AMD EPYC).", "rev-vdW-DF2 search for a saddle and its ends in our DFT code, with the learned potential PET-MAD choosing the steps (166 atoms): 9,206 s on 16 vCPUs (Intel Xeon).", "r²SCAN+rVV10 single point on a slab in our DFT code, with a search for lower electronic states, 2 runs (128 to 166 atoms): 755 to 2,940 s each on 16 vCPUs (AMD EPYC, Intel Xeon).", "optB88-vdW single point on a slab in our DFT code, with a search for lower electronic states, 2 runs (128 to 166 atoms): 408 to 728 s each on 16 vCPUs (AMD EPYC).", "RPBE single point on a slab in our DFT code, with a search for lower electronic states, 2 runs (128 to 166 atoms): 278 to 810 s each on 16 vCPUs (AMD EPYC).", "rev-vdW-DF2 force constants of an adsorbate by finite differences in our DFT code, 7 runs (166 atoms): 1,839 to 6,356 s each on 16 vCPUs (AMD EPYC, Intel Xeon)."]}